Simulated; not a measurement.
{"formula": "VMnPd3", "space_group": "C2/c", "property": "Bader charges", "method": {"name": "r²SCAN, with Bader's analysis of the density", "program": "our DFT code", "known_error": "In our tests on over 100 crystals, our DFT code's and VASP's mean charges of an element differed by 0.01 e in the median, and by about 0.3 e at most, in perchlorates, where our DFT code's match a calculation with all the electrons."}, "notes": ["Sites are numbered by element in the order of the structure's list, and are given only where an element's atoms differ by 0.05 e or more.", "A Bader charge is not an oxidation state: in a salt it's usually smaller, and in an alloy it also counts how the atoms share the space.", "Our own script averages the atoms' charges, and gives any maximum of the density on a bond between two like atoms of a non-metal or metalloid to those atoms.", "Electrons between the atoms, as in an electride, count as an atom's unless the density has a maximum there.", "The remaining notes are on the crystal's structure and ground state.", "r²SCAN can give a metal moments that are too large, or that the real one lacks, and can choose the wrong order."], "structure": {"cell": {"a": 4.69, "b": 13.962, "c": 4.687, "beta": 107.35}, "sites": [["V", "4e", 0, 0.1471, 0.25], ["Mn", "4e", 0, 0.3519, 0.25], ["Pd", "4e", 0, 0.5535, 0.25], ["Pd", "4e", 0, 0.7501, 0.25], ["Pd", "4e", 0, 0.9472, 0.25]], "relaxed_in": "r²SCAN", "starting_structure": "a calculated one from the Alexandria database"}, "values": {"mean_charges_e": {"V": 1.1, "Mn": 0.75, "Pd": -0.62}, "charges_of_unlike_sites_e": {"Pd1": -0.51, "Pd2": -0.79, "Pd3": -0.55}, "mean_basin_volumes_Å3": {"V": 10.8, "Mn": 11.4, "Pd": 17.0}}, "ground_state": {"method": "r²SCAN", "program": "our DFT code", "energy_above_hull_meV_per_atom": 47, "magnetic_order": "antiferromagnetic"}, "run_times": {"this_property": ["Our DFT code, r²SCAN single point with Bader charges (20 atoms, 324 k-points, spin-polarised): 4.5 min on 16 vCPUs (AMD EPYC)."]}}